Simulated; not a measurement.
{"material": "HfSeS on WSeTe", "family": "stacked monolayers of transition-metal dichalcogenides", "design": {"first": "WSeTe", "second": "HfSeS"}, "what": "The band offsets of one monolayer on another. The barrier for an electron is the second sheet's conduction edge less the first's, and for a hole the first's valence edge less the second's. Where a sheet's two faces are of different elements, the one named last faces the other sheet. A polar sheet's free structure may be given either way up. No sheet's stability was tested. Structures are Cartesian, in Å.", "method": "Each free sheet is relaxed in r²SCAN+rVV10 within its structure type, after a rough relaxation in PBEsol. Its band edges against the vacuum are HSE06's, with r²SCAN's shift by spin–orbit coupling. A slightly strained common cell, relaxed in r²SCAN+rVV10, adds the dipole that joining makes. It stands for a twisted or incommensurate stack, on which the spacing and binding depend. The sheets' mixing of states and screening of each other are left out, as are excitons, and an alloy is one ordered cell. All is in VASP, without spin polarisation.", "check_against_measurements": {"summary": "Five measured barriers for electrons, all between dichalcogenides of Mo, W or Pt, were missed by 0.07 eV on average, and the difference between two that share a sheet by 0.13 eV, against 0.29 for predicting no change. Three are differences of excitons' energies that neglect their binding, so are probably too small (Baranowski 2017, Catanzaro 2023, Zhao 2024), one is converted from a valence offset (Li 2021, with Goryca 2019's gaps), and the only one from tunnelling spectra was missed by 0.26 eV (Zhang 2025). No polar sheet, no sheet of Zr, Hf or Pd, and no gap or binding energy was checked.", "properties": {"barrier for electrons": {"bar": "missed, with only five measured junctions and four independent changes, where it asks for six of each (their error in a change was 0.13 eV, against 0.29 for predicting none)", "least_change_taken_as_resolved": "0.3 eV"}}, "failed": {"barrier for holes": "an error in a change of 1.12 eV, against a bar of 0.35 and 1.07 for predicting no change, mostly through three doubtful measurements among nine"}}, "caution": "Some of these results are doubtful; see the notes after them.", "first": {"name": "WSeTe", "formula": "WTeSe", "structure_type": "trigonal prisms, like MoS₂", "edges_against_the_facing_vacuum_eV": {"r2SCAN": {"valence": -4.731, "conduction": -3.255}, "HSE06": {"valence": -4.903, "conduction": -3.104}, "HSE06_with_spin_orbit_shift": {"valence": -4.648, "conduction": -3.154}}, "edges_in_this_cell's_zone": ["K", "K"], "gap_eV": 1.493, "least_direct_gap_eV": 1.493, "vacuum_rise_from_far_to_facing_side_eV": -0.772, "before_relaxing": {"symbols": ["Se", "W", "Te"], "cell": [[3.3667, 0.0, 0.0], [-1.68335, 2.915648, 0.0], [0.0, 0.0, 17.626594]], "positions": [[-0.0, 1.943765, 7.0], [0.0, 0.0, 8.681272], [-0.0, 1.943765, 10.626594]]}, "relaxed": {"symbols": ["Se", "W", "Te"], "cell": [[3.420132, 0.0, 0.0], [-1.710066, 2.961921, 0.0], [0.0, 0.0, 17.471381]], "positions": [[-0.0, 1.974614, 7.0], [-0.0, 0.0, 8.614194], [-0.0, 1.974614, 10.471381]]}}, "second": {"name": "HfSeS", "formula": "HfSeS", "structure_type": "octahedra, like CdI₂", "edges_against_the_facing_vacuum_eV": {"r2SCAN": {"valence": -6.076, "conduction": -4.917}, "HSE06": {"valence": -6.325, "conduction": -4.769}, "HSE06_with_spin_orbit_shift": {"valence": -6.178, "conduction": -4.767}}, "edges_in_this_cell's_zone": ["Γ", "M"], "gap_eV": 1.411, "least_direct_gap_eV": 2.289, "vacuum_rise_from_far_to_facing_side_eV": -0.069, "before_relaxing": {"symbols": ["S", "Hf", "Se"], "cell": [[3.6465, 0.0, 0.0], [-1.82325, 3.157962, 0.0], [0.0, 0.0, 17.129279]], "positions": [[-0.0, 2.105308, 7.0], [0.0, 0.0, 8.438812], [1.82325, 1.052654, 10.129279]]}, "relaxed": {"symbols": ["S", "Hf", "Se"], "cell": [[3.689182, 0.0, 0.0], [-1.844591, 3.194925, 0.0], [0.0, 0.0, 16.992775]], "positions": [[-0.0, 2.12995, 7.0], [-0.0, 0.0, 8.385896], [1.844591, 1.064975, 9.992775]]}}, "alignment": "type II or III, which this method doesn't settle. In the free sheets the conduction edge of HfSeS is 0.12 eV below the valence edge of WSeTe, and with the dipole it is 0.06 eV above", "barriers_from_first_into_second_eV": {"electron": -1.432, "hole": 1.35}, "stack": {"principal_strains": [[-0.0051, -0.0051], [0.0051, 0.0051]], "spacing_A": 3.604, "rigid_binding_meV_per_A2": 15.85, "rise_of_second_sheet_by_the_dipole_eV": 0.18, "before_relaxing": {"symbols": ["Se", "W", "Te", "Se", "W", "Te", "Se", "W", "Te", "Se", "W", "Te", "Se", "W", "Te", "Se", "W", "Te", "Se", "W", "Te", "Se", "W", "Te", "Se", "W", "Te", "Se", "W", "Te", "Se", "W", "Te", "Se", "W", "Te", "Se", "W", "Te", "Se", "W", "Te", "Se", "W", "Te", "Se", "W", "Te", "Se", "W", "Te", "Se", "W", "Te", "Se", "W", "Te", "S", "Hf", "Se", "S", "Hf", "Se", "S", "Hf", "Se", "S", "Hf", "Se", "S", "Hf", "Se", "S", "Hf", "Se", "S", "Hf", "Se", "S", "Hf", "Se", "S", "Hf", "Se", "S", "Hf", "Se", "S", "Hf", "Se", "S", "Hf", "Se", "S", "Hf", "Se", "S", "Hf", "Se", "S", "Hf", "Se", "S", "Hf", "Se"], "cell": [[14.832561, 0.0, 0.0], [-7.41628, 12.845375, 0.0], [0.0, 0.0, 23.956156]], "positions": [[9.758264, 1.126787, 7.0], [11.709916, 1.352145, 8.614194], [9.758264, 1.126787, 10.471381], [9.367933, 4.507149, 7.0], [11.319586, 4.732507, 8.614194], [9.367933, 4.507149, 10.471381], [6.635619, 2.478932, 7.0], [8.587272, 2.704289, 8.614194], [6.635619, 2.478932, 10.471381], [3.903305, 0.450715, 7.0], [5.854958, 0.676072, 8.614194], [3.903305, 0.450715, 10.471381], [6.245289, 5.859294, 7.0], [8.196942, 6.084651, 8.614194], [6.245289, 5.859294, 10.471381], [3.512975, 3.831077, 7.0], [5.464628, 4.056434, 8.614194], [3.512975, 3.831077, 10.471381], [0.780661, 1.80286, 7.0], [2.732314, 2.028217, 8.614194], [0.780661, 1.80286, 10.471381], [5.464628, 12.620018, 7.0], [0.0, 0.0, 8.614194], [5.464628, 12.620018, 10.471381], [5.854959, 9.239656, 7.0], [7.806611, 9.465013, 8.614194], [5.854959, 9.239656, 10.471381], [3.122645, 7.211439, 7.0], [5.074297, 7.436796, 8.614194], [3.122645, 7.211439, 10.471381], [0.390331, 5.183222, 7.0], [2.341983, 5.408579, 8.614194], [0.390331, 5.183222, 10.471381], [12.490578, 3.155004, 7.0], [-0.39033, 3.380362, 8.614194], [12.490578, 3.155004, 10.471381], [2.732314, 10.591801, 7.0], [4.683967, 10.817158, 8.614194], [2.732314, 10.591801, 10.471381], [0.0, 8.563583, 7.0], [1.951653, 8.788941, 8.614194], [0.0, 8.563583, 10.471381], [-2.732314, 6.535366, 7.0], [-0.780661, 6.760724, 8.614194], [-2.732314, 6.535366, 10.471381], [-0.39033, 11.943945, 7.0], [1.561323, 12.169303, 8.614194], [-0.39033, 11.943945, 10.471381], [-3.122644, 9.915728, 7.0], [-1.170991, 10.141086, 8.614194], [-3.122644, 9.915728, 10.471381], [8.977603, 7.887511, 7.0], [-3.903305, 8.112868, 8.614194], [8.977603, 7.887511, 10.471381], [-6.245288, 11.267873, 7.0], [-4.293636, 11.49323, 8.614194], [-6.245288, 11.267873, 10.471381], [-3.39814, 8.733583, 13.963381], [-5.25221, 9.804031, 15.349277], [9.580351, 7.663135, 16.956156], [0.31, 8.733583, 13.963381], [-1.54407, 9.804031, 15.349277], [-1.54407, 7.663135, 16.956156], [4.01814, 8.733583, 13.963381], [2.16407, 9.804031, 15.349277], [2.16407, 7.663135, 16.956156], [7.726281, 8.733583, 13.963381], [5.872211, 9.804031, 15.349277], [5.872211, 7.663135, 16.956156], [-1.54407, 5.52224, 13.963381], [-3.39814, 6.592688, 15.349277], [11.434421, 4.451792, 16.956156], [2.16407, 5.52224, 13.963381], [0.31, 6.592688, 15.349277], [0.31, 4.451792, 16.956156], [5.87221, 5.52224, 13.963381], [4.01814, 6.592688, 15.349277], [4.01814, 4.451792, 16.956156], [9.580351, 5.52224, 13.963381], [7.726281, 6.592688, 15.349277], [7.726281, 4.451792, 16.956156], [0.31, 2.310896, 13.963381], [-1.54407, 3.381344, 15.349277], [13.288491, 1.240448, 16.956156], [4.01814, 2.310896, 13.963381], [2.16407, 3.381344, 15.349277], [2.16407, 1.240448, 16.956156], [7.72628, 2.310896, 13.963381], [5.87221, 3.381344, 15.349277], [5.87221, 1.240448, 16.956156], [11.434421, 2.310896, 13.963381], [9.580351, 3.381344, 15.349277], [9.58035, 1.240448, 16.956156], [-5.25221, 11.944927, 13.963381], [0.31, 0.17, 15.349277], [7.726281, 10.874479, 16.956156], [-1.54407, 11.944927, 13.963381], [4.01814, 0.17, 15.349277], [-3.39814, 10.874479, 16.956156], [2.164071, 11.944927, 13.963381], [7.72628, 0.17, 15.349277], [0.31, 10.874479, 16.956156], [5.872211, 11.944927, 13.963381], [11.434421, 0.17, 15.349277], [4.018141, 10.874479, 16.956156]]}, "relaxed": {"symbols": ["Se", "W", "Te", "Se", "W", "Te", "Se", "W", "Te", "Se", "W", "Te", "Se", "W", "Te", "Se", "W", "Te", "Se", "W", "Te", "Se", "W", "Te", "Se", "W", "Te", "Se", "W", "Te", "Se", "W", "Te", "Se", "W", "Te", "Se", "W", "Te", "Se", "W", "Te", "Se", "W", "Te", "Se", "W", "Te", "Se", "W", "Te", "Se", "W", "Te", "Se", "W", "Te", "S", "Hf", "Se", "S", "Hf", "Se", "S", "Hf", "Se", "S", "Hf", "Se", "S", "Hf", "Se", "S", "Hf", "Se", "S", "Hf", "Se", "S", "Hf", "Se", "S", "Hf", "Se", "S", "Hf", "Se", "S", "Hf", "Se", "S", "Hf", "Se", "S", "Hf", "Se", "S", "Hf", "Se", "S", "Hf", "Se", "S", "Hf", "Se"], "cell": [[14.832561, 0.0, 0.0], [-7.41628, 12.845375, 0.0], [0.0, 0.0, 24.070531]], "positions": [[9.758191, 1.126851, 7.000683], [11.709608, 1.353653, 8.621471], [9.757459, 1.126925, 10.491408], [9.367969, 4.50705, 7.000549], [11.319948, 4.732777, 8.621484], [9.36715, 4.503492, 10.485224], [6.635556, 2.47871, 7.000625], [8.586507, 2.703296, 8.621143], [6.632655, 2.479262, 10.485931], [3.903353, 0.450136, 7.001149], [5.854698, 0.674808, 8.621513], [3.90344, 0.449797, 10.489584], [6.245266, 5.859357, 7.00027], [8.198244, 6.084572, 8.620457], [6.247328, 5.861192, 10.480502], [3.513074, 3.831235, 7.000488], [5.464081, 4.056738, 8.620552], [3.512626, 3.833488, 10.489766], [0.780794, 1.802818, 7.000096], [2.733743, 2.028042, 8.621439], [0.783395, 1.800351, 10.482478], [5.464411, 12.619927, 7.00016], [-0.000441, -0.00065, 8.620282], [5.462754, 12.623442, 10.483308], [5.854551, 9.239899, 7.001158], [7.806339, 9.463946, 8.62189], [5.855571, 9.24018, 10.489513], [3.122783, 7.211348, 7.000547], [5.073605, 7.437854, 8.621257], [3.12172, 7.210614, 10.489674], [0.390453, 5.18275, 7.000791], [2.341703, 5.408577, 8.622285], [0.390501, 5.182159, 10.490524], [12.49115, 3.155412, 7.001034], [-0.389336, 3.379836, 8.621555], [12.492632, 3.156475, 10.487543], [2.732742, 10.591899, 7.000563], [4.684208, 10.817494, 8.62173], [2.733169, 10.590318, 10.488738], [-9.9e-05, 8.563409, 7.0], [1.952275, 8.788766, 8.620693], [-0.001763, 8.562333, 10.478953], [-2.732522, 6.535245, 7.000394], [-0.781532, 6.759023, 8.620809], [-2.733812, 6.536882, 10.488715], [-0.390059, 11.944126, 7.000305], [1.5627, 12.169063, 8.621891], [-0.386498, 11.943759, 10.486412], [-3.122995, 9.916106, 7.000565], [-1.171323, 10.142027, 8.620211], [-3.122725, 9.918985, 10.487535], [8.977861, 7.88735, 7.000518], [-3.902847, 8.113691, 8.621857], [8.980153, 7.886464, 10.489669], [-6.24522, 11.267682, 7.000525], [-4.294883, 11.493585, 8.621977], [-6.248349, 11.265397, 10.487535], [-3.398871, 8.731402, 14.089686], [-5.252481, 9.803712, 15.471887], [9.579945, 7.663485, 17.07023], [0.311782, 8.735179, 14.097493], [-1.544141, 9.804268, 15.472438], [-1.544665, 7.662774, 17.069725], [4.017916, 8.734205, 14.087982], [2.163682, 9.803476, 15.472449], [2.164693, 7.662276, 17.069964], [7.725973, 8.734877, 14.088105], [5.872229, 9.804223, 15.472504], [5.872453, 7.663545, 17.0697], [-1.542734, 5.521838, 14.088469], [-3.398828, 6.593098, 15.472436], [11.434507, 4.45144, 17.069559], [2.164655, 5.522181, 14.086714], [0.309797, 6.592337, 15.472226], [0.310417, 4.452445, 17.070173], [5.870506, 5.52041, 14.096577], [4.017875, 6.592333, 15.472264], [4.017098, 4.451325, 17.070226], [9.580255, 5.52598, 14.091735], [7.726751, 6.592628, 15.472372], [7.726605, 4.45143, 17.069765], [0.307759, 2.313551, 14.094674], [-1.543435, 3.381379, 15.472475], [13.288062, 1.240359, 17.069782], [4.01849, 2.311094, 14.088381], [2.163882, 3.381591, 15.472063], [2.164106, 1.240283, 17.069728], [7.729835, 2.311203, 14.090812], [5.871478, 3.381838, 15.472449], [5.872261, 1.240628, 17.069649], [11.433002, 2.309154, 14.089114], [9.579843, 3.380274, 15.472285], [9.580424, 1.240051, 17.070531], [-5.250289, 11.946387, 14.090192], [0.309615, 0.169519, 15.472458], [7.726874, 10.874149, 17.070057], [-1.546542, 11.944669, 14.090762], [4.017905, 0.16958, 15.472579], [-3.39827, 10.87389, 17.069964], [2.162769, 11.947175, 14.087956], [7.726898, 0.170062, 15.472118], [0.310185, 10.875125, 17.069888], [5.874479, 11.942986, 14.09403], [11.433665, 0.170498, 15.472137], [4.017378, 10.874311, 17.069704]]}}, "notes_on_the_results": {"warnings": ["Whatever its alignment is said to be, the junction has next to no gap, by HSE06's or r²SCAN's edges or at the k-points of the strained stack. Electrons can then cross between the sheets, which the stack's coarse k-mesh counts badly, so the dipole, the barriers and the type of alignment are unreliable."]}, "run_times": ["r²SCAN+rVV10 relaxation of a free sheet in VASP, on 9×9 k-points, 2 runs (3 atoms): 325 to 1,118 s each on 16 vCPUs (AMD EPYC, Intel Xeon).", "r²SCAN and HSE06 bands of a free sheet in VASP, on 18×18 k-points (3 atoms): 241 s on 16 vCPUs (Intel Xeon).", "r²SCAN bands of a free sheet with spin–orbit coupling in VASP, on 36×36 k-points (3 atoms): 333 s on 16 vCPUs (AMD EPYC).", "r²SCAN and HSE06 bands of a free sheet in VASP, on 12×12 k-points (3 atoms): 145 s on 16 vCPUs (Intel Xeon).", "r²SCAN bands of a free sheet with spin–orbit coupling in VASP, on 24×24 k-points (3 atoms): 318 s on 16 vCPUs (Intel Xeon).", "r²SCAN+rVV10 search for the stack's spacing in VASP, on 2×2 k-points (105 atoms): 19,032 s on 60 vCPUs (AMD EPYC).", "r²SCAN+rVV10 relaxation of the stack in VASP, on 2×2 k-points (105 atoms): 3,215 s on 60 vCPUs (AMD EPYC).", "r²SCAN+rVV10 energy and dipole of the stack in VASP, on 2×2 k-points (105 atoms): 2,101 s on 60 vCPUs (AMD EPYC).", "r²SCAN+rVV10 energy and dipole of the stack's lower sheet in VASP, on 2×2 k-points (57 atoms): 3,957 s on 60 vCPUs (AMD EPYC).", "r²SCAN+rVV10 energy and dipole of the stack's upper sheet in VASP, on 2×2 k-points (48 atoms): 1,214 s on 60 vCPUs (AMD EPYC)."]}